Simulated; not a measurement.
{"formula": "Fr2Pd3US6", "space_group": "Fmmm", "property": "electric field gradients and quadrupole couplings", "method": {"name": "r²SCAN+rVV10", "program": "dft", "known_error": "In our tests on 74 crystals, none a known magnet or with a U, 83 quadrupole couplings lay typically 10% from the measured ones, but small ones can be far off, and in four salts with nearly degenerate d orbitals Fe's Mössbauer splittings were mostly 1.6 to 3 times too large."}, "notes": ["The gradients are for atoms at rest. Vzz is the tensor's principal value of largest size. A coupling is the size of eQVzz/h, for the isotope's tabulated quadrupole moment Q (Stone, IAEA, INDC(NDS)-0833, 2021). A site's number counts its element's sites in the structure's order.", "Spin–orbit coupling is left out, which can move the gradients at and beside U. In our tests it moved some heavy elements' by next to nothing, and Bi's in Bi₂Se₃ by over half.", "We haven't compared a gradient at Fr1 and Fr2 with measurement, so the known error doesn't cover it.", "The gradients are those of the magnetic state, whose order, uneven filling of the orbitals or slight distortion can give a site a gradient or an asymmetry that the structure's symmetry forbids. Where it makes a site's atoms differ, the largest is given. An NQR line leaves out the hyperfine field of that order, which would split it.", "The remaining notes are on the crystal's structure and ground state.", "Nearly all the compounds of Fr from which the hull is built are copies of like elements' compounds, so a missing competing phase is likelier than usual.", "A partly filled 5f shell has several states in r²SCAN, and a calculation can end in one that is up to 0.1 eV per atom above the lowest, with another gap and another ranking of the magnetic orders.", "The ground state's moments on uranium are the spins alone, without the orbital moments that spin–orbit coupling brings. The real moments on uranium, and their order, may be quite different, or they may vanish.", "r²SCAN puts the filled 5f levels of uranium too high and the empty ones too low, so the real gap may be much wider than r²SCAN's.", "The ground state's band edges weren't searched for again with spin–orbit coupling, so its gap with that may be too wide. The ground state's two gaps alone don't show whether spin–orbit coupling has inverted the bands.", "With spin–orbit coupling a gap in r²SCAN+rVV10 is usually too narrow, unless the bands are inverted, so it needn't be nearer the real one than the gap without.", "r²SCAN+rVV10 can choose the wrong magnetic order, or give one to a crystal that really has none."], "caution": "Some of these results are doubtful; see the notes after them.", "values": {"sites": {"Fr1": {"Vzz_1e21_V_per_m2": -8.44, "asymmetry": 0.78}, "Fr2": {"Vzz_1e21_V_per_m2": 3.78, "asymmetry": 0.94}, "Pd1": {"Vzz_1e21_V_per_m2": null}, "Pd2": {"Vzz_1e21_V_per_m2": null}, "U": {"Vzz_1e21_V_per_m2": null}, "S1": {"Vzz_1e21_V_per_m2": -10.1, "asymmetry": 0.09, "Vzz_axis": "at 82° to its shortest bond (to Pd)", "isotope": "33S", "quadrupole_coupling_size_MHz": 17.0, "highest_NQR_line_MHz": 8.5}, "S2": {"Vzz_1e21_V_per_m2": -10.9, "asymmetry": 0.08, "Vzz_axis": "at 82° to its shortest bond (to Pd)", "isotope": "33S", "quadrupole_coupling_size_MHz": 18.3, "highest_NQR_line_MHz": 9.16}}}, "structure": {"cell": {"a": 9.777, "b": 15.453, "c": 17.027}, "sites": [["Fr", "8f", 0.25, 0.25, 0.25], ["Fr", "8h", 0, 0.205, 0], ["Pd", "8g", 0.3264, 0, 0], ["Pd", "16n", 0.1623, 0, 0.1573], ["U", "8i", 0, 0, 0.3315], ["S", "16m", 0, 0.1024, 0.2002], ["S", "32p", 0.1904, 0.1041, 0.3999]], "relaxed_in": "r²SCAN+rVV10", "starting_structure": "a guess, made by putting other elements into another crystal's structure, with its cell estimated from like compounds, by learned potentials and a fit to DFT's volumes"}, "ground_state": {"method": "r²SCAN+rVV10", "program": "dft", "energy_above_hull_meV_per_atom": 0, "magnetic_order": "ferromagnetic", "kind_of_order_is_decided_in_this_method": false}, "notes_on_the_results": {"notes": ["In 10²¹ V/m², Vzz comes out as −4.2 (asymmetry 0.93) at Pd1 and +3.38 (asymmetry 0.81) at Pd2. That isn't given as a value, since it's what is left of large parts that cancel, on which our codes have disagreed.", "In 10²¹ V/m², Vzz comes out as +8.03 (asymmetry 0.57) at U. That isn't given as a value, since the f shell may be partly filled, and this calculation can't be relied on for which of its orbitals are filled.", "By Löwdin's projections, S1's p orbital along the axis of Vzz holds 1.69 electrons, and the two across it 1.49 each on average; S2's p orbital along the axis of Vzz holds 1.69 electrons, and the two across it 1.47 each on average. These counts move charge from anions to cations, so they compare only between sites with like neighbours, and to about 0.03 electron. In our tests such counts followed large changes of a gradient, but not always those of about 10%.", "Where the asymmetry is near 1, Vzz's sign and axis say little.", "The remaining notes are on the crystal's structure and ground state.", "One compound that might be among its lowest competing phases, Fr₂Pd₄U₆S₁₇ (structure by analogy, space group P4/mnc, with 58 atoms in its primitive cell), went uncalculated, so the energy above the hull may be too low.", "The magnetic order is undecided, since the lowest states are too close to rank with confidence.", "The gap depends on the order: in r²SCAN+rVV10 and on the same k-points, another state, with opposed spins and no net moment, has a gap that is 0.05 eV wider."]}, "run_times": {"this_property": ["r²SCAN+rVV10 single point with electric field gradients (24 atoms, 4×4×4 k-mesh, spin-polarised): 2.8 min on 16 vCPUs (Intel Xeon).", "r²SCAN+rVV10 single point (24 atoms, 4×4×4 k-mesh, spin-polarised): 2.0 min on 16 vCPUs (Intel Xeon).", "Together these used 77 vCPU-minutes."]}}